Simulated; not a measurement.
{"material": "amorphous Ta₀.₇Lu₀.₃O₂.₂ on 4H-SiC", "family": "amorphous insulators on GaN and silicon carbide", "design": {"channel": "4H-SiC", "host": "Ta", "guest": "Lu", "share": 0.3, "nitrogen": 0}, "what": "one periodic stack of amorphous Ta₀.₇Lu₀.₃O₂.₂ and 4H-SiC(0001), with two interfaces", "formula": "Lu9Ta21C120H24O78Si120", "method": "Quenched from the melt with the learned potential PET-MAD, and partly relaxed in r²SCAN with the channel's inner planes held. The barriers use this stack's line-up, HSE06 edges for the channel, and dielectric-dependent PBE0 edges for the vibrating glass. The channel is two mirrored halves, whose backs are capped with hydrogen and face each other across a gap.", "check_against_measurements": {"summary": "Barriers for holes were compared with 18 photoemission values from three groups, mostly of simple oxides on GaN. A change of insulator within one group's values was 0.63 eV off, against 1.03 eV for predicting no change, but among the metal oxides alone it was hardly better than predicting no change. Barriers for electrons failed the same check (1.6 eV off, no better than no change), and oxynitrides, the interface's own dipole and the other properties are unchecked.", "properties": {"barrier for holes": {"bar": "missed, with an error in a change of 0.63 eV, where 0.5 was allowed and predicting no change gives 1.03", "least_change_taken_as_resolved": "0.65 eV"}}, "failed": {"barrier for electrons": "an error in a change of 1.63 eV, against a bar of 0.50 and 1.60 for predicting no change"}}, "known_limit": "Against 12 measured cases on GaN and SiC, ten of this method's conduction edges were within about 0.8 eV, as often high as low. MgO's was about 3 eV too low, and that of an oxide of Al and Ti 1.5 eV too high. So a change in the barrier for electrons between insulators was no better than predicting none.", "caveats": ["By our own rule, a cell is partly crystallised if its cations' strongest Bragg peak is over half a perfect crystal's. Glassy ones have 0.15 to 0.4 of it, and some lie between.", "The hybrid's gaps of these glasses can miss those of real films by about 2 eV either way. Silica's is 9.9 eV against a measured 8.9 (Afanas'ev and Stesmans, 2000), and MgO's barriers on GaN are 2.3 eV for holes and 0.1 for electrons, against a measured 1.2 and 2.8 (Supardan and colleagues, 2019)."], "quench_ps": 13.8, "partly_crystallised": false, "strongest_bragg_peak_of_the_cations": 0.229, "barriers_ev": {"electrons": 0.307, "holes": 2.213}, "r2scan_gap_at_one_k_point_ev": 2.005, "largest_force_left_ev_angstrom": 0.43, "structure_from_learned_potential": {"lattice_angstrom": [[9.228, 5.328, 0.0], [-9.228, 5.328, 0.0], [0.0, 0.0, 44.135]], "sites_fractional": [["Si", 0.9996, 0.5081, 0.6217], ["Si", 0.1708, 0.84, 0.6226], ["Si", 0.0004, 0.0075, 0.6229], ["Si", 0.1674, 0.3366, 0.6201], ["Si", 0.3354, 0.6714, 0.6227], ["Si", 0.3361, 0.1713, 0.6213], ["Si", 0.4998, 0.5009, 0.6197], ["Si", 0.6655, 0.8352, 0.6218], ["Si", 0.5018, 0.0043, 0.6206], ["Si", 0.6676, 0.3377, 0.6217], ["Si", 0.8385, 0.6744, 0.6209], ["Si", 0.8348, 0.1724, 0.6207], ["C", 0.1695, 0.6725, 0.6077], ["C", 0.3349, 0.0047, 0.6071], ["C", 0.1683, 0.1702, 0.6072], ["C", 0.3337, 0.5037, 0.6069], ["C", 0.5006, 0.8363, 0.6071], ["C", 0.5002, 0.3353, 0.6064], ["C", 0.6673, 0.669, 0.6072], ["C", 0.8329, 0.0029, 0.6077], ["C", 0.6683, 0.1707, 0.607], ["C", 0.8335, 0.5046, 0.6064], ["C", 0.0048, 0.842, 0.6075], ["C", 0.002, 0.3394, 0.6071], ["Si", 0.1672, 0.6679, 0.5646], ["Si", 0.3331, 0.0006, 0.5641], ["Si", 0.1668, 0.1668, 0.5641], ["Si", 0.333, 0.5007, 0.5639], ["Si", 0.4999, 0.8336, 0.5642], ["Si", 0.5, 0.3334, 0.5638], ["Si", 0.6668, 0.667, 0.5641], ["Si", 0.8331, 0.0001, 0.5644], ["Si", 0.667, 0.1673, 0.5641], ["Si", 0.8333, 0.5008, 0.5641], ["Si", 0.0012, 0.8351, 0.5645], ["Si", 0.0004, 0.3347, 0.564], ["C", 0.1667, 0.5, 0.5497], ["C", 0.3333, 0.8333, 0.5497], ["C", 0.1667, 1.0, 0.5497], ["C", 0.3333, 0.3333, 0.5497], ["C", 0.5, 0.6667, 0.5497], ["C", 0.5, 0.1667, 0.5497], ["C", 0.6667, 0.5, 0.5497], ["C", 0.8333, 0.8333, 0.5497], ["C", 0.6667, 1.0, 0.5497], ["C", 0.8333, 0.3333, 0.5497], ["C", 0.0, 0.6667, 0.5497], ["C", 0.0, 0.1667, 0.5497], ["Si", 0.1667, 0.5, 0.5068], ["Si", 0.3333, 0.8333, 0.5068], ["Si", 0.1667, 1.0, 0.5068], ["Si", 0.3333, 0.3333, 0.5068], ["Si", 0.5, 0.6667, 0.5068], ["Si", 0.5, 0.1667, 0.5068], ["Si", 0.6667, 0.5, 0.5068], ["Si", 0.8333, 0.8333, 0.5068], ["Si", 0.6667, 1.0, 0.5068], ["Si", 0.8333, 0.3333, 0.5068], ["Si", 0.0, 0.6667, 0.5068], ["Si", 0.0, 0.1667, 0.5068], ["C", 0.1667, 0.6667, 0.4925], ["C", 0.3333, 0.0, 0.4925], ["C", 0.1667, 0.1667, 0.4925], ["C", 0.3333, 0.5, 0.4925], ["C", 0.5, 0.8333, 0.4925], ["C", 0.5, 0.3333, 0.4925], ["C", 0.6667, 0.6667, 0.4925], ["C", 0.8333, 0.0, 0.4925], ["C", 0.6667, 0.1667, 0.4925], ["C", 0.8333, 0.5, 0.4925], ["C", 0.0, 0.8333, 0.4925], ["C", 0.0, 0.3333, 0.4925], ["Si", 0.1667, 0.6667, 0.4498], ["Si", 0.3333, 0.0, 0.4498], ["Si", 0.1667, 0.1667, 0.4498], ["Si", 0.3333, 0.5, 0.4498], ["Si", 0.5, 0.8333, 0.4498], ["Si", 0.5, 0.3333, 0.4498], ["Si", 0.6667, 0.6667, 0.4498], ["Si", 0.8333, 0.0, 0.4498], ["Si", 0.6667, 0.1667, 0.4498], ["Si", 0.8333, 0.5, 0.4498], ["Si", 0.0, 0.8333, 0.4498], ["Si", 0.0, 0.3333, 0.4498], ["C", 1.0, 0.5, 0.4356], ["C", 0.1667, 0.8333, 0.4356], ["C", 0.0, 0.0, 0.4356], ["C", 0.1667, 0.3333, 0.4356], ["C", 0.3333, 0.6667, 0.4356], ["C", 0.3333, 0.1667, 0.4356], ["C", 0.5, 0.5, 0.4356], ["C", 0.6667, 0.8333, 0.4356], ["C", 0.5, 1.0, 0.4356], ["C", 0.6667, 0.3333, 0.4356], ["C", 0.8333, 0.6667, 0.4356], ["C", 0.8333, 0.1667, 0.4356], ["Si", 1.0, 0.5, 0.3927], ["Si", 0.1667, 0.8333, 0.3927], ["Si", 0.0, 0.0, 0.3927], ["Si", 0.1667, 0.3333, 0.3927], ["Si", 0.3333, 0.6667, 0.3927], ["Si", 0.3333, 0.1667, 0.3927], ["Si", 0.5, 0.5, 0.3927], ["Si", 0.6667, 0.8333, 0.3927], ["Si", 0.5, 1.0, 0.3927], ["Si", 0.6667, 0.3333, 0.3927], ["Si", 0.8333, 0.6667, 0.3927], ["Si", 0.8333, 0.1667, 0.3927], ["C", 0.1667, 0.6667, 0.3784], ["C", 0.3333, 0.0, 0.3784], ["C", 0.1667, 0.1667, 0.3784], ["C", 0.3333, 0.5, 0.3784], ["C", 0.5, 0.8333, 0.3784], ["C", 0.5, 0.3333, 0.3784], ["C", 0.6667, 0.6667, 0.3784], ["C", 0.8333, 0.0, 0.3784], ["C", 0.6667, 0.1667, 0.3784], ["C", 0.8333, 0.5, 0.3784], ["C", 0.0, 0.8333, 0.3784], ["C", 0.0, 0.3333, 0.3784], ["H", 0.1667, 0.6667, 0.3542], ["H", 0.3333, 0.0, 0.3542], ["H", 0.1667, 0.1667, 0.3542], ["H", 0.3333, 0.5, 0.3542], ["H", 0.5, 0.8333, 0.3542], ["H", 0.5, 0.3333, 0.3542], ["H", 0.6667, 0.6667, 0.3542], ["H", 0.8333, 0.0, 0.3542], ["H", 0.6667, 0.1667, 0.3542], ["H", 0.8333, 0.5, 0.3542], ["H", 0.0, 0.8333, 0.3542], ["H", 0.0, 0.3333, 0.3542], ["Si", 0.9993, 0.4961, 0.9992], ["Si", 0.167, 0.837, 0.0008], ["Si", 0.9975, 0.0005, 1.0], ["Si", 0.1635, 0.3337, 0.9997], ["Si", 0.3374, 0.6715, 0.9977], ["Si", 0.3337, 0.1703, 0.0019], ["Si", 0.5004, 0.5018, 0.9992], ["Si", 0.6689, 0.8356, 0.002], ["Si", 0.498, 0.0039, 0.0004], ["Si", 0.6657, 0.3425, 0.9982], ["Si", 0.8387, 0.6708, 0.0], ["Si", 0.8332, 0.167, 0.0007], ["C", 0.1678, 0.6677, 0.0123], ["C", 0.3326, 0.002, 0.0152], ["C", 0.1646, 0.1676, 0.0138], ["C", 0.3333, 0.5028, 0.0125], ["C", 0.5003, 0.8364, 0.0139], ["C", 0.5001, 0.3372, 0.0147], ["C", 0.6682, 0.6668, 0.0138], ["C", 0.8343, 0.0024, 0.0153], ["C", 0.6667, 0.1721, 0.0126], ["C", 0.8355, 0.5026, 0.0134], ["C", 0.0013, 0.8369, 0.0149], ["C", 0.9988, 0.3327, 0.0151], ["Si", 0.167, 0.6665, 0.0563], ["Si", 0.3331, 0.0002, 0.0575], ["Si", 0.1658, 0.1667, 0.057], ["Si", 0.3333, 0.5007, 0.0563], ["Si", 0.4994, 0.8336, 0.0569], ["Si", 0.5005, 0.3344, 0.0571], ["Si", 0.6669, 0.6661, 0.0569], ["Si", 0.834, 0.0007, 0.0576], ["Si", 0.6667, 0.1682, 0.0565], ["Si", 0.8336, 0.5002, 0.0566], ["Si", 0.0002, 0.8341, 0.0573], ["Si", 0.9997, 0.3331, 0.0573], ["C", 0.1667, 0.5, 0.0712], ["C", 0.3333, 0.8333, 0.0712], ["C", 0.1667, 1.0, 0.0712], ["C", 0.3333, 0.3333, 0.0712], ["C", 0.5, 0.6667, 0.0712], ["C", 0.5, 0.1667, 0.0712], ["C", 0.6667, 0.5, 0.0712], ["C", 0.8333, 0.8333, 0.0712], ["C", 0.6667, 1.0, 0.0712], ["C", 0.8333, 0.3333, 0.0712], ["C", 0.0, 0.6667, 0.0712], ["C", 0.0, 0.1667, 0.0712], ["Si", 0.1667, 0.5, 0.1141], ["Si", 0.3333, 0.8333, 0.1141], ["Si", 0.1667, 1.0, 0.1141], ["Si", 0.3333, 0.3333, 0.1141], ["Si", 0.5, 0.6667, 0.1141], ["Si", 0.5, 0.1667, 0.1141], ["Si", 0.6667, 0.5, 0.1141], ["Si", 0.8333, 0.8333, 0.1141], ["Si", 0.6667, 1.0, 0.1141], ["Si", 0.8333, 0.3333, 0.1141], ["Si", 0.0, 0.6667, 0.1141], ["Si", 0.0, 0.1667, 0.1141], ["C", 0.1667, 0.6667, 0.1284], ["C", 0.3333, 0.0, 0.1284], ["C", 0.1667, 0.1667, 0.1284], ["C", 0.3333, 0.5, 0.1284], ["C", 0.5, 0.8333, 0.1284], ["C", 0.5, 0.3333, 0.1284], ["C", 0.6667, 0.6667, 0.1284], ["C", 0.8333, 0.0, 0.1284], ["C", 0.6667, 0.1667, 0.1284], ["C", 0.8333, 0.5, 0.1284], ["C", 0.0, 0.8333, 0.1284], ["C", 0.0, 0.3333, 0.1284], ["Si", 0.1667, 0.6667, 0.1712], ["Si", 0.3333, 0.0, 0.1712], ["Si", 0.1667, 0.1667, 0.1712], ["Si", 0.3333, 0.5, 0.1712], ["Si", 0.5, 0.8333, 0.1712], ["Si", 0.5, 0.3333, 0.1712], ["Si", 0.6667, 0.6667, 0.1712], ["Si", 0.8333, 0.0, 0.1712], ["Si", 0.6667, 0.1667, 0.1712], ["Si", 0.8333, 0.5, 0.1712], ["Si", 0.0, 0.8333, 0.1712], ["Si", 0.0, 0.3333, 0.1712], ["C", 1.0, 0.5, 0.1853], ["C", 0.1667, 0.8333, 0.1853], ["C", 0.0, 0.0, 0.1853], ["C", 0.1667, 0.3333, 0.1853], ["C", 0.3333, 0.6667, 0.1853], ["C", 0.3333, 0.1667, 0.1853], ["C", 0.5, 0.5, 0.1853], ["C", 0.6667, 0.8333, 0.1853], ["C", 0.5, 1.0, 0.1853], ["C", 0.6667, 0.3333, 0.1853], ["C", 0.8333, 0.6667, 0.1853], ["C", 0.8333, 0.1667, 0.1853], ["Si", 1.0, 0.5, 0.2282], ["Si", 0.1667, 0.8333, 0.2282], ["Si", 0.0, 0.0, 0.2282], ["Si", 0.1667, 0.3333, 0.2282], ["Si", 0.3333, 0.6667, 0.2282], ["Si", 0.3333, 0.1667, 0.2282], ["Si", 0.5, 0.5, 0.2282], ["Si", 0.6667, 0.8333, 0.2282], ["Si", 0.5, 1.0, 0.2282], ["Si", 0.6667, 0.3333, 0.2282], ["Si", 0.8333, 0.6667, 0.2282], ["Si", 0.8333, 0.1667, 0.2282], ["C", 0.1667, 0.6667, 0.2425], ["C", 0.3333, 0.0, 0.2425], ["C", 0.1667, 0.1667, 0.2425], ["C", 0.3333, 0.5, 0.2425], ["C", 0.5, 0.8333, 0.2425], ["C", 0.5, 0.3333, 0.2425], ["C", 0.6667, 0.6667, 0.2425], ["C", 0.8333, 0.0, 0.2425], ["C", 0.6667, 0.1667, 0.2425], ["C", 0.8333, 0.5, 0.2425], ["C", 0.0, 0.8333, 0.2425], ["C", 0.0, 0.3333, 0.2425], ["H", 0.1667, 0.6667, 0.2667], ["H", 0.3333, 0.0, 0.2667], ["H", 0.1667, 0.1667, 0.2667], ["H", 0.3333, 0.5, 0.2667], ["H", 0.5, 0.8333, 0.2667], ["H", 0.5, 0.3333, 0.2667], ["H", 0.6667, 0.6667, 0.2667], ["H", 0.8333, 0.0, 0.2667], ["H", 0.6667, 0.1667, 0.2667], ["H", 0.8333, 0.5, 0.2667], ["H", 0.0, 0.8333, 0.2667], ["H", 0.0, 0.3333, 0.2667], ["O", 0.9321, 0.4193, 0.9057], ["Ta", 0.3361, 0.3403, 0.6859], ["O", 0.9933, 0.866, 0.8513], ["Ta", 0.7883, 0.9752, 0.9328], ["O", 0.7358, 0.4227, 0.7332], ["O", 0.9414, 0.364, 0.8437], ["O", 0.3511, 0.51, 0.7033], ["Ta", 0.9884, 0.2278, 0.6892], ["O", 0.7212, 0.8978, 0.7655], ["O", 0.5204, 0.2231, 0.9153], ["O", 0.6634, 0.3419, 0.6579], ["O", 0.4498, 0.3492, 0.774], ["O", 0.5256, 0.6855, 0.7994], ["O", 0.8526, 0.8582, 0.9109], ["Ta", 0.5663, 0.2846, 0.7545], ["O", 0.3786, 0.35, 0.907], ["O", 0.2737, 0.4491, 0.7672], ["O", 0.9957, 0.4681, 0.9628], ["Ta", 0.0083, 0.8389, 0.9363], ["O", 0.9681, 0.8994, 0.7376], ["O", 0.2552, 0.9437, 0.8263], ["O", 0.4544, 0.6537, 0.895], ["O", 0.6364, 0.2121, 0.8361], ["Lu", 0.21, 0.8739, 0.8741], ["O", 0.1462, 0.221, 0.8271], ["O", 0.3751, 0.8651, 0.7874], ["Lu", 0.4389, 0.6555, 0.8449], ["O", 0.6577, 0.3689, 0.9619], ["O", 0.7965, 0.5465, 0.8506], ["O", 0.6817, 0.8464, 0.9656], ["O", 0.9905, 0.6698, 0.7121], ["O", 0.1833, 0.8532, 0.6604], ["O", 0.2416, 0.1189, 0.861], ["O", 0.9881, 0.7277, 0.901], ["O", 0.868, 0.0871, 0.7177], ["O", 0.8539, 0.6917, 0.6574], ["O", 0.6728, 0.6296, 0.7032], ["O", 0.8398, 0.1573, 0.9631], ["Lu", 0.1048, 0.3844, 0.806], ["O", 0.7141, 0.3929, 0.7882], ["O", 0.48, 0.0068, 0.9635], ["O", 0.3262, 0.8447, 0.7122], ["O", 0.3559, 0.6869, 0.96], ["Lu", 0.3873, 0.6881, 0.7629], ["O", 0.9796, 0.5234, 0.7994], ["O", 0.5078, 0.1347, 0.7203], ["O", 0.3826, 0.9256, 0.9077], ["O", 0.7017, 0.7553, 0.8489], ["Ta", 0.7928, 0.3994, 0.8263], ["Ta", 0.2814, 0.317, 0.8685], ["O", 0.1674, 0.6807, 0.7597], ["Ta", 0.5424, 0.6814, 0.6902], ["Ta", 0.0811, 0.4984, 0.877], ["O", 0.3428, 0.1828, 0.6597], ["Ta", 0.0036, 0.3266, 0.9347], ["O", 0.0492, 0.2152, 0.7677], ["O", 0.3413, 0.1733, 0.965], ["O", 0.1849, 0.9945, 0.9167], ["O", 0.8526, 0.1881, 0.6578], ["Ta", 0.2624, 0.2797, 0.7547], ["O", 0.6634, 0.9757, 0.8153], ["O", 0.7807, 0.6794, 0.7874], ["Lu", 0.9095, 0.6099, 0.7604], ["O", 0.0003, 0.0229, 0.66], ["O", 0.1482, 0.3859, 0.9033], ["O", 0.1432, 0.3247, 0.9629], ["O", 0.4418, 0.4391, 0.8486], ["O", 0.024, 0.3949, 0.7064], ["O", 0.165, 0.8518, 0.9633], ["O", 0.4942, 0.009, 0.6575], ["O", 0.2144, 0.6687, 0.9007], ["O", 0.5133, 0.1251, 0.7804], ["Lu", 0.1584, 0.6271, 0.6925], ["O", 0.5246, 0.7712, 0.7232], ["O", 0.1675, 0.3241, 0.6585], ["O", 0.2167, 0.4601, 0.8532], ["O", 0.6525, 0.8214, 0.6587], ["O", 0.2136, 0.1007, 0.7783], ["Ta", 0.3787, 0.0127, 0.6905], ["O", 0.264, 0.6101, 0.8089], ["Ta", 0.1247, 0.0291, 0.8207], ["Ta", 0.8248, 0.713, 0.8735], ["O", 0.9354, 0.9757, 0.8011], ["O", 0.4193, 0.8621, 0.8487], ["O", 0.1062, 0.6642, 0.8495], ["O", 0.9809, 0.9855, 0.962], ["O", 0.3396, 0.6694, 0.6597], ["Ta", 0.4075, 0.759, 0.9194], ["O", 0.4187, 0.3092, 0.7211], ["O", 0.0711, 0.8161, 0.7874], ["O", 0.6859, 0.5633, 0.9041], ["O", 0.4817, 0.4878, 0.6574], ["O", 0.868, 0.6922, 0.963], ["Ta", 0.9111, 0.019, 0.7543], ["O", 0.9108, 0.1474, 0.9117], ["O", 0.218, 0.0126, 0.7103], ["O", 0.6138, 0.9195, 0.9152], ["Lu", 0.7897, 0.5093, 0.6878], ["Ta", 0.1732, 0.7273, 0.8071], ["Ta", 0.7275, 0.8009, 0.8031], ["O", 0.9949, 0.5215, 0.6582], ["Ta", 0.5176, 0.0113, 0.8186], ["O", 0.5047, 0.5021, 0.9619], ["Ta", 0.3784, 0.064, 0.935], ["Lu", 0.0058, 0.8632, 0.6899], ["O", 0.1607, 0.2315, 0.7122], ["Ta", 0.5552, 0.4162, 0.9292], ["Lu", 0.2452, 0.9222, 0.7534]]}, "structure_after_r2scan": {"lattice_angstrom": [[9.228, 5.328, 0.0], [-9.228, 5.328, 0.0], [0.0, 0.0, 44.135]], "sites_fractional": [["Si", 0.9996, 0.5061, 0.6227], ["Si", 0.1709, 0.8424, 0.6216], ["Si", 0.9979, 0.0046, 0.6231], ["Si", 0.1633, 0.3339, 0.6203], ["Si", 0.3349, 0.6693, 0.6225], ["Si", 0.3345, 0.1695, 0.621], ["Si", 0.4968, 0.499, 0.6193], ["Si", 0.6645, 0.8342, 0.6215], ["Si", 0.5015, 0.0035, 0.6195], ["Si", 0.667, 0.3369, 0.6214], ["Si", 0.8377, 0.6727, 0.6211], ["Si", 0.8329, 0.1695, 0.6207], ["C", 0.1688, 0.6722, 0.6084], ["C", 0.3352, 0.0049, 0.6063], ["C", 0.1661, 0.1681, 0.6075], ["C", 0.3307, 0.5013, 0.6067], ["C", 0.4998, 0.835, 0.6069], ["C", 0.4992, 0.3344, 0.6064], ["C", 0.6664, 0.6676, 0.6075], ["C", 0.8319, 0.0013, 0.6076], ["C", 0.6681, 0.1702, 0.6068], ["C", 0.834, 0.504, 0.6069], ["C", 0.0028, 0.8405, 0.6075], ["C", 0.9995, 0.3375, 0.6073], ["Si", 0.1671, 0.6677, 0.5648], ["Si", 0.3333, 0.0008, 0.5637], ["Si", 0.1664, 0.1663, 0.5642], ["Si", 0.3323, 0.5001, 0.5639], ["Si", 0.4997, 0.8332, 0.5641], ["Si", 0.4997, 0.3331, 0.5638], ["Si", 0.6667, 0.6666, 0.5642], ["Si", 0.833, 0.9998, 0.5644], ["Si", 0.6673, 0.1674, 0.564], ["Si", 0.8336, 0.5006, 0.5643], ["Si", 0.0008, 0.8348, 0.5644], ["Si", 0.9999, 0.3343, 0.5642], ["C", 0.1667, 0.5, 0.5497], ["C", 0.3333, 0.8333, 0.5497], ["C", 0.1667, 1.0, 0.5497], ["C", 0.3333, 0.3333, 0.5497], ["C", 0.5, 0.6667, 0.5497], ["C", 0.5, 0.1667, 0.5497], ["C", 0.6667, 0.5, 0.5497], ["C", 0.8333, 0.8333, 0.5497], ["C", 0.6667, 1.0, 0.5497], ["C", 0.8333, 0.3333, 0.5497], ["C", 0.0, 0.6667, 0.5497], ["C", 0.0, 0.1667, 0.5497], ["Si", 0.1667, 0.5, 0.5068], ["Si", 0.3333, 0.8333, 0.5068], ["Si", 0.1667, 1.0, 0.5068], ["Si", 0.3333, 0.3333, 0.5068], ["Si", 0.5, 0.6667, 0.5068], ["Si", 0.5, 0.1667, 0.5068], ["Si", 0.6667, 0.5, 0.5068], ["Si", 0.8333, 0.8333, 0.5068], ["Si", 0.6667, 1.0, 0.5068], ["Si", 0.8333, 0.3333, 0.5068], ["Si", 0.0, 0.6667, 0.5068], ["Si", 0.0, 0.1667, 0.5068], ["C", 0.1667, 0.6667, 0.4925], ["C", 0.3333, 0.0, 0.4925], ["C", 0.1667, 0.1667, 0.4925], ["C", 0.3333, 0.5, 0.4925], ["C", 0.5, 0.8333, 0.4925], ["C", 0.5, 0.3333, 0.4925], ["C", 0.6667, 0.6667, 0.4925], ["C", 0.8333, 0.0, 0.4925], ["C", 0.6667, 0.1667, 0.4925], ["C", 0.8333, 0.5, 0.4925], ["C", 0.0, 0.8333, 0.4925], ["C", 0.0, 0.3333, 0.4925], ["Si", 0.1667, 0.6667, 0.4498], ["Si", 0.3333, 0.0, 0.4498], ["Si", 0.1667, 0.1667, 0.4498], ["Si", 0.3333, 0.5, 0.4498], ["Si", 0.5, 0.8333, 0.4498], ["Si", 0.5, 0.3333, 0.4498], ["Si", 0.6667, 0.6667, 0.4498], ["Si", 0.8333, 0.0, 0.4498], ["Si", 0.6667, 0.1667, 0.4498], ["Si", 0.8333, 0.5, 0.4498], ["Si", 0.0, 0.8333, 0.4498], ["Si", 0.0, 0.3333, 0.4498], ["C", 1.0, 0.5, 0.4356], ["C", 0.1667, 0.8333, 0.4356], ["C", 0.0, 0.0, 0.4356], ["C", 0.1667, 0.3333, 0.4356], ["C", 0.3333, 0.6667, 0.4356], ["C", 0.3333, 0.1667, 0.4356], ["C", 0.5, 0.5, 0.4356], ["C", 0.6667, 0.8333, 0.4356], ["C", 0.5, 1.0, 0.4356], ["C", 0.6667, 0.3333, 0.4356], ["C", 0.8333, 0.6667, 0.4356], ["C", 0.8333, 0.1667, 0.4356], ["Si", 1.0, 0.5, 0.3927], ["Si", 0.1667, 0.8333, 0.3927], ["Si", 0.0, 0.0, 0.3927], ["Si", 0.1667, 0.3333, 0.3927], ["Si", 0.3333, 0.6667, 0.3927], ["Si", 0.3333, 0.1667, 0.3927], ["Si", 0.5, 0.5, 0.3927], ["Si", 0.6667, 0.8333, 0.3927], ["Si", 0.5, 1.0, 0.3927], ["Si", 0.6667, 0.3333, 0.3927], ["Si", 0.8333, 0.6667, 0.3927], ["Si", 0.8333, 0.1667, 0.3927], ["C", 0.1667, 0.6667, 0.3784], ["C", 0.3333, 0.0, 0.3784], ["C", 0.1667, 0.1667, 0.3784], ["C", 0.3333, 0.5, 0.3784], ["C", 0.5, 0.8333, 0.3784], ["C", 0.5, 0.3333, 0.3784], ["C", 0.6667, 0.6667, 0.3784], ["C", 0.8333, 0.0, 0.3784], ["C", 0.6667, 0.1667, 0.3784], ["C", 0.8333, 0.5, 0.3784], ["C", 0.0, 0.8333, 0.3784], ["C", 0.0, 0.3333, 0.3784], ["H", 0.1667, 0.6667, 0.3542], ["H", 0.3333, 0.0, 0.3542], ["H", 0.1667, 0.1667, 0.3542], ["H", 0.3333, 0.5, 0.3542], ["H", 0.5, 0.8333, 0.3542], ["H", 0.5, 0.3333, 0.3542], ["H", 0.6667, 0.6667, 0.3542], ["H", 0.8333, 0.0, 0.3542], ["H", 0.6667, 0.1667, 0.3542], ["H", 0.8333, 0.5, 0.3542], ["H", 0.0, 0.8333, 0.3542], ["H", 0.0, 0.3333, 0.3542], ["Si", 0.9968, 0.491, 0.9993], ["Si", 0.1663, 0.8325, 0.0007], ["Si", 0.9962, 0.9945, 0.9996], ["Si", 0.1614, 0.3273, 0.0005], ["Si", 0.3365, 0.6655, 0.9973], ["Si", 0.3337, 0.1652, 0.0007], ["Si", 0.4983, 0.495, 0.9986], ["Si", 0.6672, 0.8309, 0.0014], ["Si", 0.4967, 0.9967, 0.0008], ["Si", 0.6644, 0.3347, 0.9986], ["Si", 0.8371, 0.6646, 0.0002], ["Si", 0.8308, 0.1605, 0.0008], ["C", 0.1668, 0.6631, 0.0118], ["C", 0.3319, 0.9979, 0.015], ["C", 0.1647, 0.1619, 0.0135], ["C", 0.3322, 0.4976, 0.0124], ["C", 0.4991, 0.8306, 0.0139], ["C", 0.4988, 0.3318, 0.0144], ["C", 0.6664, 0.6621, 0.0132], ["C", 0.8332, 0.997, 0.0151], ["C", 0.6651, 0.166, 0.0129], ["C", 0.8334, 0.4969, 0.0136], ["C", 0.0001, 0.8318, 0.0148], ["C", 0.9967, 0.328, 0.0153], ["Si", 0.1669, 0.6658, 0.0561], ["Si", 0.3329, 0.9997, 0.0574], ["Si", 0.1659, 0.1654, 0.0568], ["Si", 0.3333, 0.4999, 0.0562], ["Si", 0.4993, 0.8325, 0.0568], ["Si", 0.4999, 0.3333, 0.0569], ["Si", 0.6665, 0.6652, 0.0566], ["Si", 0.8338, 0.9998, 0.0574], ["Si", 0.6665, 0.1671, 0.0565], ["Si", 0.8332, 0.4991, 0.0567], ["Si", 0.0001, 0.8334, 0.0573], ["Si", 0.9991, 0.3323, 0.0573], ["C", 0.1667, 0.5, 0.0712], ["C", 0.3333, 0.8333, 0.0712], ["C", 0.1667, 1.0, 0.0712], ["C", 0.3333, 0.3333, 0.0712], ["C", 0.5, 0.6667, 0.0712], ["C", 0.5, 0.1667, 0.0712], ["C", 0.6667, 0.5, 0.0712], ["C", 0.8333, 0.8333, 0.0712], ["C", 0.6667, 1.0, 0.0712], ["C", 0.8333, 0.3333, 0.0712], ["C", 0.0, 0.6667, 0.0712], ["C", 0.0, 0.1667, 0.0712], ["Si", 0.1667, 0.5, 0.1141], ["Si", 0.3333, 0.8333, 0.1141], ["Si", 0.1667, 1.0, 0.1141], ["Si", 0.3333, 0.3333, 0.1141], ["Si", 0.5, 0.6667, 0.1141], ["Si", 0.5, 0.1667, 0.1141], ["Si", 0.6667, 0.5, 0.1141], ["Si", 0.8333, 0.8333, 0.1141], ["Si", 0.6667, 1.0, 0.1141], ["Si", 0.8333, 0.3333, 0.1141], ["Si", 0.0, 0.6667, 0.1141], ["Si", 0.0, 0.1667, 0.1141], ["C", 0.1667, 0.6667, 0.1284], ["C", 0.3333, 0.0, 0.1284], ["C", 0.1667, 0.1667, 0.1284], ["C", 0.3333, 0.5, 0.1284], ["C", 0.5, 0.8333, 0.1284], ["C", 0.5, 0.3333, 0.1284], ["C", 0.6667, 0.6667, 0.1284], ["C", 0.8333, 0.0, 0.1284], ["C", 0.6667, 0.1667, 0.1284], ["C", 0.8333, 0.5, 0.1284], ["C", 0.0, 0.8333, 0.1284], ["C", 0.0, 0.3333, 0.1284], ["Si", 0.1667, 0.6667, 0.1712], ["Si", 0.3333, 0.0, 0.1712], ["Si", 0.1667, 0.1667, 0.1712], ["Si", 0.3333, 0.5, 0.1712], ["Si", 0.5, 0.8333, 0.1712], ["Si", 0.5, 0.3333, 0.1712], ["Si", 0.6667, 0.6667, 0.1712], ["Si", 0.8333, 0.0, 0.1712], ["Si", 0.6667, 0.1667, 0.1712], ["Si", 0.8333, 0.5, 0.1712], ["Si", 0.0, 0.8333, 0.1712], ["Si", 0.0, 0.3333, 0.1712], ["C", 1.0, 0.5, 0.1853], ["C", 0.1667, 0.8333, 0.1853], ["C", 0.0, 0.0, 0.1853], ["C", 0.1667, 0.3333, 0.1853], ["C", 0.3333, 0.6667, 0.1853], ["C", 0.3333, 0.1667, 0.1853], ["C", 0.5, 0.5, 0.1853], ["C", 0.6667, 0.8333, 0.1853], ["C", 0.5, 1.0, 0.1853], ["C", 0.6667, 0.3333, 0.1853], ["C", 0.8333, 0.6667, 0.1853], ["C", 0.8333, 0.1667, 0.1853], ["Si", 1.0, 0.5, 0.2282], ["Si", 0.1667, 0.8333, 0.2282], ["Si", 0.0, 0.0, 0.2282], ["Si", 0.1667, 0.3333, 0.2282], ["Si", 0.3333, 0.6667, 0.2282], ["Si", 0.3333, 0.1667, 0.2282], ["Si", 0.5, 0.5, 0.2282], ["Si", 0.6667, 0.8333, 0.2282], ["Si", 0.5, 1.0, 0.2282], ["Si", 0.6667, 0.3333, 0.2282], ["Si", 0.8333, 0.6667, 0.2282], ["Si", 0.8333, 0.1667, 0.2282], ["C", 0.1667, 0.6667, 0.2425], ["C", 0.3333, 0.0, 0.2425], ["C", 0.1667, 0.1667, 0.2425], ["C", 0.3333, 0.5, 0.2425], ["C", 0.5, 0.8333, 0.2425], ["C", 0.5, 0.3333, 0.2425], ["C", 0.6667, 0.6667, 0.2425], ["C", 0.8333, 0.0, 0.2425], ["C", 0.6667, 0.1667, 0.2425], ["C", 0.8333, 0.5, 0.2425], ["C", 0.0, 0.8333, 0.2425], ["C", 0.0, 0.3333, 0.2425], ["H", 0.1667, 0.6667, 0.2667], ["H", 0.3333, 0.0, 0.2667], ["H", 0.1667, 0.1667, 0.2667], ["H", 0.3333, 0.5, 0.2667], ["H", 0.5, 0.8333, 0.2667], ["H", 0.5, 0.3333, 0.2667], ["H", 0.6667, 0.6667, 0.2667], ["H", 0.8333, 0.0, 0.2667], ["H", 0.6667, 0.1667, 0.2667], ["H", 0.8333, 0.5, 0.2667], ["H", 0.0, 0.8333, 0.2667], ["H", 0.0, 0.3333, 0.2667], ["O", 0.9341, 0.3956, 0.9023], ["Ta", 0.3262, 0.3379, 0.6849], ["O", 0.9922, 0.8054, 0.8506], ["Ta", 0.7913, 0.9622, 0.9318], ["O", 0.7355, 0.3979, 0.7315], ["O", 0.9527, 0.3108, 0.8435], ["O", 0.339, 0.506, 0.7051], ["Ta", 0.9693, 0.1917, 0.6901], ["O", 0.7156, 0.7873, 0.7613], ["O", 0.5148, 0.1943, 0.9162], ["O", 0.6618, 0.3405, 0.6576], ["O", 0.4486, 0.2588, 0.7684], ["O", 0.5321, 0.6152, 0.7988], ["O", 0.853, 0.8406, 0.9113], ["Ta", 0.5919, 0.2308, 0.7531], ["O", 0.3713, 0.3139, 0.9039], ["O", 0.2812, 0.3712, 0.7657], ["O", 0.9882, 0.4607, 0.9627], ["Ta", 0.9996, 0.822, 0.9356], ["O", 0.9759, 0.9035, 0.734], ["O", 0.2454, 0.8702, 0.8256], ["O", 0.4644, 0.6263, 0.8953], ["O", 0.649, 0.1535, 0.8329], ["Lu", 0.1983, 0.8279, 0.8751], ["O", 0.1386, 0.1525, 0.8284], ["O", 0.3789, 0.7939, 0.7866], ["Lu", 0.4516, 0.5976, 0.8444], ["O", 0.6555, 0.3527, 0.9618], ["O", 0.8028, 0.4854, 0.8498], ["O", 0.6771, 0.8386, 0.9648], ["O", 0.9917, 0.6533, 0.7121], ["O", 0.1867, 0.8732, 0.6591], ["O", 0.2612, 0.0601, 0.8579], ["O", 0.9818, 0.6932, 0.9029], ["O", 0.8434, 0.0582, 0.7203], ["O", 0.8569, 0.6899, 0.6579], ["O", 0.6551, 0.6176, 0.7017], ["O", 0.8338, 0.1468, 0.9631], ["Lu", 0.1138, 0.3212, 0.8049], ["O", 0.751, 0.3064, 0.7835], ["O", 0.478, 0.9912, 0.9638], ["O", 0.3155, 0.8346, 0.7055], ["O", 0.3561, 0.675, 0.9596], ["Lu", 0.3902, 0.6106, 0.7597], ["O", 0.0033, 0.4687, 0.7981], ["O", 0.5295, 0.1184, 0.7162], ["O", 0.3813, 0.9002, 0.9076], ["O", 0.7051, 0.6903, 0.8466], ["Ta", 0.8082, 0.3387, 0.8252], ["Ta", 0.299, 0.256, 0.8638], ["O", 0.1919, 0.6172, 0.748], ["Ta", 0.532, 0.6807, 0.6889], ["Ta", 0.0968, 0.4578, 0.8778], ["O", 0.3377, 0.1749, 0.6597], ["Ta", 0.9978, 0.316, 0.9367], ["O", 0.0458, 0.1498, 0.7689], ["O", 0.3454, 0.1655, 0.9634], ["O", 0.1779, 0.9673, 0.9147], ["O", 0.8441, 0.1727, 0.658], ["Ta", 0.2523, 0.1956, 0.75], ["O", 0.6992, 0.9396, 0.805], ["O", 0.7907, 0.5863, 0.7876], ["Lu", 0.9339, 0.5424, 0.7572], ["O", 0.9944, 0.0139, 0.6608], ["O", 0.1633, 0.393, 0.9112], ["O", 0.1363, 0.3103, 0.9642], ["O", 0.4569, 0.3778, 0.8434], ["O", 0.0031, 0.3584, 0.7076], ["O", 0.1673, 0.8499, 0.9632], ["O", 0.4935, 0.008, 0.6564], ["O", 0.2275, 0.6476, 0.8975], ["O", 0.5177, 0.0472, 0.775], ["Lu", 0.1619, 0.5932, 0.6959], ["O", 0.5153, 0.7668, 0.7229], ["O", 0.1554, 0.3186, 0.6586], ["O", 0.2239, 0.3951, 0.8562], ["O", 0.6513, 0.8214, 0.6586], ["O", 0.2147, 0.0349, 0.7799], ["Ta", 0.3766, 0.0134, 0.6881], ["O", 0.2715, 0.5455, 0.8083], ["Ta", 0.1229, 0.9661, 0.8191], ["Ta", 0.823, 0.6463, 0.8722], ["O", 0.932, 0.8982, 0.7994], ["O", 0.4575, 0.8098, 0.8433], ["O", 0.114, 0.6135, 0.8489], ["O", 0.9775, 0.9735, 0.9616], ["O", 0.3439, 0.6637, 0.6597], ["Ta", 0.4161, 0.7356, 0.9183], ["O", 0.4112, 0.3006, 0.7169], ["O", 0.0892, 0.7429, 0.7817], ["O", 0.6809, 0.523, 0.9036], ["O", 0.4729, 0.4841, 0.657], ["O", 0.8665, 0.6786, 0.9633], ["Ta", 0.8805, 0.9707, 0.7548], ["O", 0.9183, 0.1372, 0.9123], ["O", 0.2419, 0.0213, 0.719], ["O", 0.6183, 0.9016, 0.9123], ["Lu", 0.779, 0.5043, 0.6883], ["Ta", 0.1842, 0.6683, 0.8077], ["Ta", 0.7355, 0.713, 0.7995], ["O", 0.9991, 0.5164, 0.6593], ["Ta", 0.5434, 0.9541, 0.8134], ["O", 0.4996, 0.4849, 0.961], ["Ta", 0.3683, 0.0336, 0.9352], ["Lu", 0.0148, 0.8511, 0.6894], ["O", 0.1503, 0.206, 0.7099], ["Ta", 0.5426, 0.3841, 0.9302], ["Lu", 0.2793, 0.8736, 0.7526]]}, "definitions": "The barrier for holes is the channel's valence edge less the insulator's, and that for electrons is the insulator's conduction edge less the channel's. By our own rule, the glass's valence edge passes over one filled level for every 20 anions, which in oxides usually puts it 0.2 to 0.7 eV under the highest, and with nitrogen can put it further. Its conduction edge passes over up to as many empty levels that are spread over fewer than ten atoms.", "run_times": ["r²SCAN and HSE06 on the channel's crystal (8 atoms): 8 s on 16 vCPUs (Intel Xeon).", "melt, quench and vibrations of the glass with PET-MAD, 6 runs (96 atoms): 981 to 3,598 s each on 4 vCPUs (AMD EPYC, Intel Xeon).", "r²SCAN relaxation of the glass in the DFT code, 6 runs (96 atoms): 207 to 634 s each on 16 vCPUs (AMD EPYC, Intel Xeon).", "levels of the glass in the DFT code, once with HSE06 and twice with dielectric-dependent PBE0, 6 runs (96 atoms): 291 to 834 s each on 16 vCPUs (AMD EPYC, Intel Xeon).", "melt and quench of the insulator on the channel with PET-MAD, 10 runs (276 atoms): 590 to 1,591 s each on 16 vCPUs (AMD EPYC, Intel Xeon).", "r²SCAN relaxation of the stack in the DFT code, 10 runs (372 atoms): 273 to 892 s each on 16 vCPUs (Intel Xeon)."]}